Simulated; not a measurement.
{"series": "On the (110) face of a rutile dioxide, a metal atom takes 4 acac", "what_changes": "the compound", "about": "These values are gathered from the members' own records, and the series may have further members that aren't given here. A pair of members is compared in the methods that have both. The methods disagree on it if two put it in opposite orders, each by more than any stated margin, and it's otherwise too close to tell if one is within that margin. Signs are counted likewise. A percentage is null where the mean size is within the margin. Agreement between methods doesn't show that they're right.", "quantities": [{"quantity": "the energy to take up the last ligand from its acid, in eV", "methods_and_checks": ["A model of a step in thermal atomic layer etching. Materials and reagents are varied systematically, so this pair needn't be a known or workable etch. Each value is the energy of its equation's right side less the left, so a large positive one is a very unfavourable step. What isn't in square brackets is a gas. Each gas is the one written molecule, though some would condense or form dimers, as those of Al and Ga do strongly. Plane-wave PAW DFT, with no zero-point terms. Learned potentials proposed the structures, r²SCAN+rVV10 converged them, and any other method is a single point on those. RPBE has no dispersion term, so can put a state that dispersion binds, as it does a large adsorbed molecule, far too high. This sort missed our check against whether acetylacetone etches oxide powders continuously, a little or not at all, which tests only an order. Over 9 cases, the energy of an atom's whole removal from one flat face in r²SCAN+rVV10 put 7 of 20 like pairs (35%) in the measured order, where the mark was 75% and chance gives 50%. So these energies alone don't tell which oxides an acid etches. No other acid was tested. Split afterwards, 4 of 6 pairs of one valence were right, but only 3 of the other 14. The likely reason is that these energies lack the entropy of the gas that is used up, and so favour a metal that takes more ligands. With two or more ligands on the atom, one search alone can miss a far lower form. "], "members": [{"member": "GeO₂", "note": "[Ge with 3 acac, 3 H] + Hacac → [Ge with 4 acac, 4 H]. With 3 acac, the Ge atom has moved 4.5 Å from its site, and is already partly removed. With 4 acac, the Ge atom has moved 6.0 Å from its site, and is already partly removed. acac is acetylacetonate. Its own record lists a doubt.", "r²SCAN+rVV10": -0.43, "HSE06-D3(BJ)": -0.33, "rev-vdW-DF2": -0.03, "ωB97M-V": -0.67}, {"member": "SnO₂", "note": "[Sn with 3 acac, 3 H] + Hacac → [Sn with 4 acac, 4 H]. With 3 acac, the Sn atom has moved 6.6 Å from its site, and is already partly removed. With 4 acac, the Sn atom has moved 6.6 Å from its site, and is already partly removed. acac is acetylacetonate. By a learned potential, the surface with 3 acac on its Sn atom and 3 H on its O atoms is metastable by about 1.9 eV. Its own record lists a doubt.", "r²SCAN+rVV10": -2.07, "HSE06-D3(BJ)": -1.9, "rev-vdW-DF2": -1.48, "RPBE": 0.9, "ωB97M-V": -2.29}, {"member": "TiO₂", "note": "[Ti with 3 acac, 3 H] + Hacac → [Ti with 4 acac, 4 H]. With 3 acac, the Ti atom has moved 5.5 Å from its site, and is already partly removed. With 4 acac, the Ti atom has moved 6.0 Å from its site, and is already partly removed. acac is acetylacetonate. By a learned potential, the surface with 3 acac on its Ti atom and 3 H on its O atoms is metastable by about 1.1 eV. Its own record lists a doubt.", "r²SCAN+rVV10": -1.05, "HSE06-D3(BJ)": -0.98, "rev-vdW-DF2": -0.82, "RPBE": 0.9, "ωB97M-V": -1.09}]}, {"quantity": "the energy for the atom to leave with its ligands, in eV", "methods_and_checks": ["A model of a step in thermal atomic layer etching. Materials and reagents are varied systematically, so this pair needn't be a known or workable etch. Each value is the energy of its equation's right side less the left, so a large positive one is a very unfavourable step. What isn't in square brackets is a gas. Each gas is the one written molecule, though some would condense or form dimers, as those of Al and Ga do strongly. Plane-wave PAW DFT, with no zero-point terms. Learned potentials proposed the structures, r²SCAN+rVV10 converged them, and any other method is a single point on those. RPBE has no dispersion term, so can put a state that dispersion binds, as it does a large adsorbed molecule, far too high. This sort missed our check against whether acetylacetone etches oxide powders continuously, a little or not at all, which tests only an order. Over 9 cases, the energy of an atom's whole removal from one flat face in r²SCAN+rVV10 put 7 of 20 like pairs (35%) in the measured order, where the mark was 75% and chance gives 50%. So these energies alone don't tell which oxides an acid etches. No other acid was tested. Split afterwards, 4 of 6 pairs of one valence were right, but only 3 of the other 14. The likely reason is that these energies lack the entropy of the gas that is used up, and so favour a metal that takes more ligands. With two or more ligands on the atom, one search alone can miss a far lower form. "], "members": [{"member": "GeO₂", "note": "[Ge with 4 acac, 4 H] → [vacancy, 4 H] + Ge(acac)₄. With 4 acac, the Ge atom has moved 6.0 Å from its site, and is already partly removed. Its own record lists a doubt.", "r²SCAN+rVV10": 3.5, "HSE06-D3(BJ)": 3.43, "rev-vdW-DF2": 2.64, "ωB97M-V": 3.84}, {"member": "SnO₂", "note": "[Sn with 4 acac, 4 H] → [vacancy, 4 H] + Sn(acac)₄. With 4 acac, the Sn atom has moved 6.6 Å from its site, and is already partly removed. By a learned potential, the surface with 4 acac on its Sn atom and 4 H on its O atoms is metastable by about 0.3 eV. Its own record lists a doubt.", "r²SCAN+rVV10": 5.12, "HSE06-D3(BJ)": 5.29, "rev-vdW-DF2": 4.04, "ωB97M-V": 5.66}, {"member": "TiO₂", "note": "[Ti with 4 acac, 4 H] → [vacancy, 4 H] + Ti(acac)₄. With 4 acac, the Ti atom has moved 6.0 Å from its site, and is already partly removed. Its own record lists a doubt.", "r²SCAN+rVV10": 3.73, "HSE06-D3(BJ)": 4.29, "rev-vdW-DF2": 3.11, "RPBE": -1.32, "ωB97M-V": 4.17}]}, {"quantity": "the energy of the whole removal from this site, in eV", "methods_and_checks": ["A model of a step in thermal atomic layer etching. Materials and reagents are varied systematically, so this pair needn't be a known or workable etch. Each value is the energy of its equation's right side less the left, so a large positive one is a very unfavourable step. What isn't in square brackets is a gas. Each gas is the one written molecule, though some would condense or form dimers, as those of Al and Ga do strongly. Plane-wave PAW DFT, with no zero-point terms. Learned potentials proposed the structures, r²SCAN+rVV10 converged them, and any other method is a single point on those. RPBE has no dispersion term, so can put a state that dispersion binds, as it does a large adsorbed molecule, far too high. This sort missed our check against whether acetylacetone etches oxide powders continuously, a little or not at all, which tests only an order. Over 9 cases, the energy of an atom's whole removal from one flat face in r²SCAN+rVV10 put 7 of 20 like pairs (35%) in the measured order, where the mark was 75% and chance gives 50%. So these energies alone don't tell which oxides an acid etches. No other acid was tested. Split afterwards, 4 of 6 pairs of one valence were right, but only 3 of the other 14. The likely reason is that these energies lack the entropy of the gas that is used up, and so favour a metal that takes more ligands. With two or more ligands on the atom, one search alone can miss a far lower form. "], "members": [{"member": "GeO₂", "note": "[surface] + 4 Hacac → [vacancy, 4 H] + Ge(acac)₄. Its own record lists a doubt.", "r²SCAN+rVV10": -1.14, "HSE06-D3(BJ)": -0.68, "rev-vdW-DF2": -0.63, "RPBE": 0.88, "ωB97M-V": -1.29}, {"member": "SnO₂", "note": "[surface] + 4 Hacac → [vacancy, 4 H] + Sn(acac)₄. Its own record lists a doubt.", "r²SCAN+rVV10": -1.4, "HSE06-D3(BJ)": -0.76, "rev-vdW-DF2": -0.84, "RPBE": 0.56, "ωB97M-V": -1.49}, {"member": "TiO₂", "note": "[surface] + 4 Hacac → [vacancy, 4 H] + Ti(acac)₄. Its own record lists a doubt.", "r²SCAN+rVV10": -1.18, "HSE06-D3(BJ)": -0.45, "rev-vdW-DF2": -0.74, "RPBE": 0.89, "ωB97M-V": -1.15}], "agreement": {"margin": 0.03, "all methods but RPBE": {"on_each_member's_sign": {"agree": 3, "disagree": 0}, "on_each_pair's_order": {"agree": 2, "disagree": 1}}, "all methods": {"on_each_member's_sign": {"agree": 0, "disagree": 3}, "on_each_pair's_order": {"agree": 2, "disagree": 1}}, "HSE06-D3(BJ) against r²SCAN+rVV10": {"on_each_member's_sign": {"agree": 3, "disagree": 0}, "on_each_pair's_order": {"agree": 2, "disagree": 1}, "mean_difference": 0.61, "mean_absolute_difference_as_percent_of_the_mean_size": 49.2, "mean_absolute_difference_in_changes_between_members_as_percent_of_their_mean_size": 103.8}, "rev-vdW-DF2 against r²SCAN+rVV10": {"on_each_member's_sign": {"agree": 3, "disagree": 0}, "on_each_pair's_order": {"agree": 3, "disagree": 0}, "mean_difference": 0.503, "mean_absolute_difference_as_percent_of_the_mean_size": 40.6, "mean_absolute_difference_in_changes_between_members_as_percent_of_their_mean_size": 46.2}, "ωB97M-V against r²SCAN+rVV10": {"on_each_member's_sign": {"agree": 3, "disagree": 0}, "on_each_pair's_order": {"agree": 2, "disagree": 1}, "mean_difference": -0.07, "mean_absolute_difference_as_percent_of_the_mean_size": 7.3, "mean_absolute_difference_in_changes_between_members_as_percent_of_their_mean_size": 69.2}, "RPBE against r²SCAN+rVV10": {"on_each_member's_sign": {"agree": 0, "disagree": 3}, "on_each_pair's_order": {"agree": 2, "disagree": 0, "too_close_to_tell": 1}, "mean_absolute_difference_as_percent_of_the_mean_size": 162.6, "mean_absolute_difference_in_changes_between_members_as_percent_of_their_mean_size": 42.3}}}, {"quantity": "the energy of the whole removal from the bulk crystal, in eV", "methods_and_checks": ["A model of a step in thermal atomic layer etching. Materials and reagents are varied systematically, so this pair needn't be a known or workable etch. Each value is the energy of its equation's right side less the left, so a large positive one is a very unfavourable step. What isn't in square brackets is a gas. Each gas is the one written molecule, though some would condense or form dimers, as those of Al and Ga do strongly. Plane-wave PAW DFT, with no zero-point terms. Learned potentials proposed the structures, r²SCAN+rVV10 converged them, and any other method is a single point on those. RPBE has no dispersion term, so can put a state that dispersion binds, as it does a large adsorbed molecule, far too high. This sort missed our check against whether acetylacetone etches oxide powders continuously, a little or not at all, which tests only an order. Over 9 cases, the energy of an atom's whole removal from one flat face in r²SCAN+rVV10 put 7 of 20 like pairs (35%) in the measured order, where the mark was 75% and chance gives 50%. So these energies alone don't tell which oxides an acid etches. No other acid was tested. Split afterwards, 4 of 6 pairs of one valence were right, but only 3 of the other 14. The likely reason is that these energies lack the entropy of the gas that is used up, and so favour a metal that takes more ligands. With two or more ligands on the atom, one search alone can miss a far lower form. "], "members": [{"member": "GeO₂", "note": "[Ge's share of the crystal] + 4 Hacac → Ge(acac)₄ + 2 H₂O. Its own record lists a doubt.", "r²SCAN+rVV10": 1.31, "HSE06-D3(BJ)": 1.49, "rev-vdW-DF2": 1.34, "RPBE": 1.7, "ωB97M-V": 1.12}, {"member": "SnO₂", "note": "[Sn's share of the crystal] + 4 Hacac → Sn(acac)₄ + 2 H₂O. Its own record lists a doubt.", "r²SCAN+rVV10": 1.11, "HSE06-D3(BJ)": 1.51, "rev-vdW-DF2": 1.19, "RPBE": 1.73, "ωB97M-V": 1.04}, {"member": "TiO₂", "note": "[Ti's share of the crystal] + 4 Hacac → Ti(acac)₄ + 2 H₂O. Its own record lists a doubt.", "r²SCAN+rVV10": 0.7, "HSE06-D3(BJ)": 1.26, "rev-vdW-DF2": 0.77, "RPBE": 1.31, "ωB97M-V": 0.75}], "agreement": {"margin": 0.03, "all methods but RPBE": {"on_each_member's_sign": {"agree": 3, "disagree": 0}, "on_each_pair's_order": {"agree": 2, "disagree": 0, "too_close_to_tell": 1}}, "all methods": {"on_each_member's_sign": {"agree": 3, "disagree": 0}, "on_each_pair's_order": {"agree": 2, "disagree": 0, "too_close_to_tell": 1}}, "HSE06-D3(BJ) against r²SCAN+rVV10": {"on_each_member's_sign": {"agree": 3, "disagree": 0}, "on_each_pair's_order": {"agree": 2, "disagree": 0, "too_close_to_tell": 1}, "mean_difference": 0.38, "mean_absolute_difference_as_percent_of_the_mean_size": 36.5, "mean_absolute_difference_in_changes_between_members_as_percent_of_their_mean_size": 62.3}, "rev-vdW-DF2 against r²SCAN+rVV10": {"on_each_member's_sign": {"agree": 3, "disagree": 0}, "on_each_pair's_order": {"agree": 3, "disagree": 0}, "mean_difference": 0.06, "mean_absolute_difference_as_percent_of_the_mean_size": 5.8, "mean_absolute_difference_in_changes_between_members_as_percent_of_their_mean_size": 8.2}, "ωB97M-V against r²SCAN+rVV10": {"on_each_member's_sign": {"agree": 3, "disagree": 0}, "on_each_pair's_order": {"agree": 3, "disagree": 0}, "mean_difference": -0.07, "mean_absolute_difference_as_percent_of_the_mean_size": 9.9, "mean_absolute_difference_in_changes_between_members_as_percent_of_their_mean_size": 39.3}, "RPBE against r²SCAN+rVV10": {"on_each_member's_sign": {"agree": 3, "disagree": 0}, "on_each_pair's_order": {"agree": 2, "disagree": 0, "too_close_to_tell": 1}, "mean_difference": 0.54, "mean_absolute_difference_as_percent_of_the_mean_size": 51.9, "mean_absolute_difference_in_changes_between_members_as_percent_of_their_mean_size": 37.7}}}]}